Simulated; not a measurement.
{"material": "A free film of θ (C2/m) Al2O3 with (100) faces, 6 layers of cations thick, in a 2×1 cell, at its crystal's own lattice, with 2 × (HF taken up) on each face of the cell", "series": ["A free film of θ (C2/m) Al2O3 with (100) faces, 6 layers of cations thick, in a 2×1 cell, at its crystal's own lattice, with both faces ended alike. What changes is the ending.", "A free film of θ (C2/m) Al2O3 with (100) faces, 6 layers of cations thick, in a 2×1 cell, at its crystal's own lattice, with n × (HF taken up) on each face of the cell. What changes is the number n."], "method": "Plane-wave PAW DFT in VASP 6.6.1, with static nuclei and a 600 eV cutoff, on a neutral periodic film of Al24O36F4H4 with 14 Å of vacuum and a dipole correction. It was cut from the crystal's r²SCAN+rVV10 structure (indexed on a cell of 11.771, 2.904 and 5.610 Å at 90.0°, 104.0° and 90.0°), with a face of 5.807 × 5.610 Å at 90.0°. Energies are on a 2×2 k-mesh that is shifted off Γ. Levels are on a 2×2 one with Γ, which can miss a band's edge, and so are HSE06's energies, as differences from r²SCAN+rVV10's. One-shot HSE06 is HSE06's energy and levels on r²SCAN+rVV10's orbitals, without self-consistency. There is no vibrational energy, substrate or electrode. The learned potential PET-MAD, with an electrostatic term of ours, relaxed 660 arrangements of a face on 2 cuts of the crystal, with the inside held, and then 62 whole films. With its steps, r²SCAN+rVV10 relaxed 5 structures, and this is the lowest that keeps the phase. The others ended +0.11, +0.68, +0.72 and +0.76 eV from it. No larger cell was searched, and no other phase unless the film fell into it. Its cations were cut only as they can be in the face's smallest cell. Every atom was free, with no symmetry. The other functionals' values are single points on that structure and on its crystal's. By our own marks, a film keeps its phase if at most a twentieth of its middle layers' bonds break, as few are new, and as vectors they lie within 0.35 Å of the crystal's on average. A bond that moves by over 1.2 Å counts as broken.", "known_errors": ["We have no measured energy for this sort of ending.", "The crystals' ionisation energies in HSE06, one-shot or self-consistent, against 9 from photoemission on oxides and GaN: 7% off on average (our mark is 10%), and 3 are too large in size; the changes between them are 71% off (mark 50%), and 24 of 27 go the right way. This missed our marks.", "A search with twice the effort, from another seed, found a lower form, by over 0.02 J/m², in 3 of 34 films with an ending or moved ions that keep their phase. The largest gain was 0.09 J/m², or 8% of their mean surface energy.", "The records give the forms so found, but a film with no such start may have missed as much.", "With hydrogen on the faces, the levels depend on which of several nearly tied arrangements is lowest. In 33 of our first 94 watered films with several forms, those within 0.1 eV of each other differed by over 0.5 eV in the vacuum's step, and by up to 1.9 eV, or 30% of an ionisation energy.", "In PBEsol, Quantum ESPRESSO's energies for each area differ from VASP's by 1.1% on average, in 82 of our bare films.", "On average over the 27 of our bare Al2O3 films that had both, one-shot HSE06 differs from self-consistent HSE06 by 0.2% in the energy for each area, +0.06 eV (+0.8%) in the ionisation energy and -0.01 eV (-0.2%) in the gap."], "thickness_at_the_crystal's_density_nm": 1.71, "r²SCAN+rVV10_phase": "Of the 52 bonds that its middle has as cut, it has broken 0, and it has made 0 new. As vectors they lie 0.00 Å from the crystal's. The coordination there is 4.9. So it keeps its phase.", "energies": {"about": "The film's energy over that of its crystal and the gases, for the area of its two faces, so it's their mean. The cell takes up 4 HF, as free molecules at 0 K.", "surface_energy_J_per_m2": {"r²SCAN+rVV10": -0.449, "r²SCAN": -0.548, "PBEsol": -0.553, "LDA": -0.721, "one-shot HSE06": -0.484}, "the_compound's_usual_phase": "α (corundum, R-3c)", "the_film's_energy_over_that_phase's_crystal_and_the_gases_meV_per_cation": {"r²SCAN+rVV10": 0.9, "r²SCAN": -38.3, "PBEsol": 0.9, "LDA": 5.7, "one-shot HSE06": -36.8}, "its_own_crystal's_part_of_that_meV_per_cation": {"r²SCAN+rVV10": 76.9, "r²SCAN": 54.6, "PBEsol": 94.7, "LDA": 127.8, "one-shot HSE06": 45.1}, "coverage": "6.14 × (HF taken up) per nm²", "energy_of_the_change_from_the_bare_film_eV": {"for": "each (HF taken up)", "r²SCAN+rVV10": -1.471, "r²SCAN": -1.367, "PBEsol": -1.305, "LDA": -1.661, "one-shot HSE06": -1.179, "methods_agree_on_the_sign": "yes"}}, "r²SCAN+rVV10_stress": {"about": "The film's stress beyond its crystal's, as the mean of its two faces. It's positive where a face would shrink, and x is along the cell's first axis.", "surface_stress_N_per_m": {"xx": -1.19, "yy": 1.16, "xy": 0.0}}, "levels_eV": {"the_top's_vacuum_over_the_bottom's": {"r²SCAN+rVV10": 0.0, "r²SCAN": 0.0, "PBEsol": 0.0, "LDA": 0.0}, "about_the_edges": "Against the vacuum beside each face. The film's own edges are its last filled and first empty levels, wherever in the film they lie. The crystal's edges are those of the bulk, placed by the mean potential at the middle layers' cations, so they leave out surface states and confinement.", "the_film's_own_edges": {"r²SCAN+rVV10": {"top": {"ionisation_energy": 7.99, "electron_affinity": 2.3}, "bottom": {"ionisation_energy": 7.99, "electron_affinity": 2.3}, "gap": 5.69}, "one-shot HSE06": {"top": {"ionisation_energy": 8.84, "electron_affinity": 2.13}, "bottom": {"ionisation_energy": 8.84, "electron_affinity": 2.13}, "gap": 6.7}}, "the_crystal's_edges": {"r²SCAN+rVV10": {"top": {"ionisation_energy": 7.94, "electron_affinity": 2.37}, "bottom": {"ionisation_energy": 7.93, "electron_affinity": 2.37}, "gap": 5.56}, "one-shot HSE06": {"top": {"ionisation_energy": 8.78, "electron_affinity": 2.21}, "bottom": {"ionisation_energy": 8.78, "electron_affinity": 2.21}, "gap": 6.57}}, "change_in_the_crystal's_ionisation_energy_from_the_bare_film_as_the_faces'_mean": {"r²SCAN+rVV10": 0.9, "one-shot HSE06": 0.9, "methods_agree_on_the_sign": "yes"}}, "r²SCAN+rVV10_structure": {"about": "Coordinations are Hoppe's effective ones, with their weighted bond lengths. An anion's charge is Bader's, with its hydrogens'. A face's anions are those down to 1.2 Å under its outer layer of cations.", "space_group_within_0.05_A": "P2_1/m", "its_cut_leaves_two_like_faces": true, "the_crystal": {"coordination": 4.9, "bond_A": 1.85, "bader_charge_e": 2.5, "anions": ["8 O on 3 cations at 1.81 Å, -1.66 e", "4 O on 4 cations at 1.93 Å, -1.68 e"]}, "layers_of_cations_from_the_top": {"coordination": [4.8, 4.9, 4.9, 4.9, 4.9, 4.8], "bond_A": [1.834, 1.848, 1.849, 1.849, 1.848, 1.834], "bader_charge_e": [2.51, 2.5, 2.5, 2.5, 2.5, 2.51]}, "spacings_between_them_A": [2.88, 2.839, 2.867, 2.839, 2.881], "their_changes_from_the_crystal's_percent": [0.4, -0.1, -0.1, -0.1, 0.4], "each_face's_anions_and_any_foreign_ones_inside": {"top": ["2 F on 1 cation at 1.75 Å, -0.84 e", "2 O on 3 cations at 1.83 Å, -1.65 e", "2 O on 4 cations at 1.92 Å, -1.68 e", "2 OH on 2 cations at 1.77 Å, -0.84 e"], "bottom": ["2 F on 1 cation at 1.75 Å, -0.84 e", "2 O on 3 cations at 1.83 Å, -1.65 e", "2 O on 4 cations at 1.92 Å, -1.68 e", "2 OH on 2 cations at 1.77 Å, -0.84 e"]}, "cell_A": [[5.807, 0.0, 0.0], [0.0, 5.61, 0.0], [0.0, 0.0, 31.6]], "fractional_positions": {"H": "0.9993 0.6770 0.7785; 0.4993 0.6770 0.7785; 0.2500 0.5241 0.2215; 0.7500 0.5241 0.2215", "O": "0.9993 0.5025 0.7698; 0.4993 0.5025 0.7698; 0.2493 0.1916 0.7141; 0.7493 0.1916 0.7141; 0.2494 0.7373 0.7078; 0.7494 0.7373 0.7078; 0.9994 0.9531 0.6533; 0.4994 0.9530 0.6533; 0.9994 0.4995 0.6484; 0.4994 0.4995 0.6484; 0.7496 0.2134 0.5919; 0.2496 0.2134 0.5919; 0.7495 0.7333 0.5887; 0.2495 0.7333 0.5887; 0.4996 0.4468 0.5320; 0.9996 0.4468 0.5320; 0.4997 0.9953 0.5277; 0.9997 0.9953 0.5277; 0.7497 0.2060 0.4723; 0.2497 0.2060 0.4723; 0.7497 0.7545 0.4680; 0.2497 0.7545 0.4680; 0.4998 0.4678 0.4114; 0.9998 0.4678 0.4114; 0.9997 0.9878 0.4081; 0.4997 0.9878 0.4081; 0.2498 0.7015 0.3516; 0.7498 0.7015 0.3516; 0.2498 0.2480 0.3467; 0.7498 0.2480 0.3467; 0.9999 0.4639 0.2922; 0.4999 0.4639 0.2922; 0.9999 0.0096 0.2858; 0.4999 0.0096 0.2858; 0.2500 0.6986 0.2302; 0.7500 0.6986 0.2302", "F": "0.9993 0.9394 0.7695; 0.4994 0.9394 0.7695; 0.2498 0.2618 0.2304; 0.7498 0.2618 0.2304", "Al": "0.2493 0.4679 0.7382; 0.7493 0.4679 0.7382; 0.9993 0.9792 0.7145; 0.4993 0.9792 0.7145; 0.7494 0.7097 0.6475; 0.2494 0.7097 0.6475; 0.4996 0.2225 0.6229; 0.9996 0.2226 0.6229; 0.4995 0.7238 0.5576; 0.9995 0.7238 0.5576; 0.7497 0.2368 0.5331; 0.2497 0.2368 0.5331; 0.9997 0.9644 0.4669; 0.4997 0.9644 0.4669; 0.2498 0.4775 0.4424; 0.7498 0.4775 0.4424; 0.2497 0.9785 0.3771; 0.7497 0.9785 0.3771; 0.4998 0.4913 0.3525; 0.9998 0.4913 0.3525; 0.2499 0.2220 0.2855; 0.7499 0.2220 0.2855; 0.0000 0.7332 0.2618; 0.5000 0.7332 0.2618"}}, "notes_on_the_results": {"doubts": ["The bare film that its change counts from lies on another cut of the crystal, so that change includes rearranging the film from one cut to the other."]}, "run_times": ["a crystal's r²SCAN+rVV10 relaxation in VASP, with steps from PET-MAD (10 atoms): 394 s on 16 vCPUs (Intel Xeon).", "a search of the faces with the learned potential PET-MAD, 6 runs (30 to 68 atoms): 170 to 583 s each on 16 vCPUs (AMD EPYC, Intel Xeon).", "a film's r²SCAN+rVV10 relaxation in VASP, with steps from PET-MAD (30 atoms): 309 s on 16 vCPUs (AMD EPYC).", "a film's r²SCAN+rVV10 relaxation in VASP, with steps from PET-MAD, 5 runs (68 atoms): 516 to 745 s each on 32 vCPUs (AMD EPYC, Intel Xeon).", "relaxations with the learned potential PET-MAD, 2 runs (30 to 68 atoms): 22 to 32 s each on 8 vCPUs (Intel Xeon).", "a film's single points in VASP, in r²SCAN+rVV10, r²SCAN, PBEsol and the LDA, with Bader's charges by critic2 (68 atoms): 665 s on 32 vCPUs (AMD EPYC).", "a film's one-shot HSE06 single point in VASP, after one in r²SCAN+rVV10, 2 runs (30 to 68 atoms): 154 to 548 s each on 16 vCPUs (Intel Xeon).", "a crystal's single points in VASP, in r²SCAN+rVV10, r²SCAN, PBEsol and the LDA, with Bader's charges by critic2, 2 runs (10 to 20 atoms): 132 to 187 s each on 16 vCPUs (AMD EPYC).", "a crystal's one-shot HSE06 single point in VASP, after one in r²SCAN+rVV10 (20 atoms): 72 s on 16 vCPUs (Intel Xeon).", "a crystal's one-shot HSE06 single point in VASP, after one in r²SCAN+rVV10, 3 runs (10 atoms): 91 to 212 s each on 8 vCPUs (AMD EPYC).", "a crystal's r²SCAN+rVV10 relaxation in VASP, with steps from PET-MAD (10 atoms): 409 s on 8 vCPUs (AMD EPYC).", "a crystal's single points in VASP, in r²SCAN+rVV10, r²SCAN, PBEsol and the LDA, with Bader's charges by critic2, 2 runs (10 atoms): 132 to 185 s each on 8 vCPUs (AMD EPYC).", "a film's single points in VASP, in r²SCAN+rVV10, r²SCAN, PBEsol and the LDA, with Bader's charges by critic2 (30 atoms): 259 s on 16 vCPUs (AMD EPYC).", "a film's HSE06 single point in VASP, after one in r²SCAN+rVV10 (30 atoms): 613 s on 32 vCPUs (AMD EPYC).", "a crystal's HSE06 single point in VASP, after one in r²SCAN+rVV10 (10 atoms): 283 s on 16 vCPUs (AMD EPYC).", "a molecule's r²SCAN+rVV10 relaxation in VASP, and its single points in the other functionals (2 atoms): 496 s on 16 vCPUs (AMD EPYC)."]}